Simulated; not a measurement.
{"formula": "CaRhPt", "space_group": "Imma", "property": "plasma frequency and Fermi velocity", "method": {"name": "r²SCAN", "program": "The DFT code and BoltzTraP2 26.3.1", "known_error": "In our tests on 28 metals, its plasma frequencies missed the measured ones by 13% in the median and were mostly too high, most of all in the magnets Fe and FeSn, at 1.7 and 2.6 times the measured."}, "notes": ["BoltzTraP2 interpolated the bands from 729 irreducible k-points. The sums over the Fermi surface are at 300 K, without spin–orbit coupling. The plasma frequency is Drude's, unscreened. All electrons are taken to have one mean free path λ, which isn't calculated. Correlations that make electrons heavier are left out."], "values": {"plasma_frequency_eV": 4.58, "rms_fermi_velocity_1e5_m_per_s": 5.52, "resistivity_times_mean_free_path_1e-16_ohm_m2": 14.0, "lowest_plasma_frequency_eV": 4.46, "highest_plasma_frequency_eV": 4.75, "resistivity_times_mean_free_path_along_best_axis_1e-16_ohm_m2": 13.5, "resistivity_times_mean_free_path_along_worst_axis_1e-16_ohm_m2": 14.7}, "structure": {"cell": {"a": 5.317, "b": 5.362, "c": 7.598}, "sites": [["Ca", "4e", 0, 0.25, 0.6238], ["Rh", "4c", 0.25, 0.25, 0.25], ["Pt", "4a", 0, 0, 0]], "relaxed_in": "r²SCAN", "starting_structure": "a calculated one from the Alexandria database"}, "ground_state": {"method": "r²SCAN", "program": "dft", "energy_above_hull_meV_per_atom": 0, "magnetic_order": "none"}, "notes_on_the_results": {"notes": ["The plasma frequency is 4.75 eV along a, 4.52 along c and 4.46 along b, with a root mean square of 4.58. On their own k-mesh, these sums have 0.48 states per eV and atom at the Fermi level.", "The resistivity times λ is 13.5 × 10⁻¹⁶ Ω m² along a, 14.1 along c and 14.7 along b, with a harmonic mean of 14.0."]}, "run_times": {"this_property": ["r²SCAN single point with band energies (6 atoms, 432 k-points, bands at 125 k-points): 17 s on 4 vCPUs (AMD EPYC).", "r²SCAN single point with band energies, 4 runs (6 atoms, 432 k-points): from 10 s (bands at 298 k-points) to 12 s (bands at 320 k-points) on 16 vCPUs (AMD EPYC), summing to 43 s.", "BoltzTraP2, band interpolation and Boltzmann transport, 3 runs (6 atoms, 6 bands): from 6 s (125 irreducible k-points) to 10 s (729 irreducible k-points) on 4 vCPUs (AMD EPYC), summing to 24 s.", "Together these used 14 vCPU-minutes."]}}